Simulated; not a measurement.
{"formula": "CrNiIr2", "space_group": "I4/mmm", "property": "electric field gradients and quadrupole couplings", "method": {"name": "r²SCAN", "program": "our DFT code", "known_error": "These runs use our DFT code's usual PAW data, as the ground state did."}, "notes": ["The gradients are for atoms at rest. Vzz is the tensor's principal value of largest size. A coupling is the size of eQVzz/h, for the isotope's tabulated quadrupole moment Q (Stone, IAEA, INDC(NDS)-0833, 2021).", "Spin–orbit coupling is left out, which can move the gradients at and beside Ir. In our tests it moved some heavy elements' by next to nothing, and Bi's in Bi₂Se₃ by over half.", "The gradients are those of the magnetic state, whose order, uneven filling of the orbitals or slight distortion can give a site a gradient or an asymmetry that the structure's symmetry forbids. Where it makes a site's atoms differ, the largest is given. An NQR line leaves out the hyperfine field of that order, which would split it.", "The remaining notes are on the crystal's structure and ground state.", "r²SCAN puts the magnetic metals Cr, Fe and Co too low in energy beside many of their compounds, so one that has been made can seem unstable, most of all where that element is among its competing phases.", "r²SCAN can give a metal moments that are too large, or that the real one lacks, and can choose the wrong order."], "caution": "Some of these results are doubtful; see the notes after them.", "structure": {"cell": {"a": 3.779, "c": 7.27}, "sites": [["Cr", "2a", 0, 0, 0], ["Ni", "2b", 0, 0, 0.5], ["Ir", "4d", 0, 0.5, 0.25]], "relaxed_in": "r²SCAN", "starting_structure": "a calculated one from the Alexandria database"}, "values": {"sites": {"Cr": {"Vzz_1e21_V_per_m2": -3.81, "asymmetry": 0.0, "isotope": "53Cr", "quadrupole_coupling_size_MHz": 13.8, "highest_NQR_line_MHz": 6.91}, "Ni": {"Vzz_1e21_V_per_m2": -2.96, "asymmetry": 0.0, "isotope": "61Ni", "quadrupole_coupling_size_MHz": 11.6, "highest_NQR_line_MHz": 5.8}, "Ir": {"Vzz_1e21_V_per_m2": 13.6, "asymmetry": 0.0, "Vzz_axis": "along c", "isotope": "191Ir", "quadrupole_coupling_size_MHz": 269, "highest_NQR_line_MHz": 134}}}, "ground_state": {"method": "r²SCAN", "program": "our DFT code", "energy_above_hull_meV_per_atom": 79, "magnetic_order": "ferrimagnetic", "kind_of_order_is_decided_in_this_method": false}, "notes_on_the_results": {"notes": ["By Löwdin's projections in our DFT code, Ir's d orbitals hold 7.95 electrons, and dxy + dx²−y² − (dxz + dyz)/2 − dz² is −0.10, with z along the axis of Vzz. These counts move charge from anions to cations, so they compare only between sites with like neighbours, and to about 0.03 electron. A positive imbalance makes Vzz more positive, but uneven p orbitals, which aren't counted, often outweigh it.", "The gradient at Ir is less sure than the known error says.", "The gradient at Ni is less sure than the known error says. In our repeats of gradients over 0.3 × 10²¹ V/m² that passed our other checks, our DFT code's and VASP's sizes differed by over a quarter at 17 of 48 sites of Ni, against 4% of the sites of most other elements.", "At Cr and Ni, a coarser mesh of k-points may change the gradient by up to a quarter, or by 0.04 × 10²¹ V/m² where it is small.", "The remaining notes are on the crystal's structure and ground state.", "The magnetic order is undecided, since the lowest states are too close to rank with confidence."]}, "run_times": {"this_property": ["Our DFT code, r²SCAN single point with electric field gradients (4 atoms, 21,296 k-points, spin-polarised): 1.8 min on 16 vCPUs (Intel Xeon).", "Our DFT code, r²SCAN single point with electric field gradients on a coarser k-mesh as a check (4 atoms, 7,776 k-points, spin-polarised): 2.0 min on 4 vCPUs (Intel Xeon).", "Our DFT code, r²SCAN single point (4 atoms, 3,888 k-points, spin-polarised): 1.9 min on 4 vCPUs (Intel Xeon).", "Together these used 44 vCPU-minutes."]}}